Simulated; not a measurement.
{"formula": "Pb3GeO5", "space_group": "P2_1", "property": "point defect", "of": {"defect": "V on Ge's site"}, "method": {"name": "HSE06 supercell at one k-point, with the atoms held where r²SCAN left them after a search in PBEsol, and corrected for its size", "program": "VASP 6.6.1, with our DFT code for the band gap and the permittivities, and pydefect 0.10.1 for the correction", "known_error": "Twelve levels of V to Ni in five semiconductors, none an oxide or halide, lay 0.2 eV too near the valence band on average and up to 0.75."}, "notes": ["Charges from +1 to −1 were calculated, in a supercell of 72 atoms whose images lie 11.1 Å apart. There, at one mean-value k-point, away from Γ, VASP relaxed 14 defect structures with PBEsol, and then, with r²SCAN, the best at each charge that the defect held. A relaxation stops, often at its first step in the second functional, once it is predicted to gain under 4 meV more in the first or 8 meV in the second, and that gain is counted. One that runs out of steps may have up to 50 meV left. The size correction (after Kumagai and Oba) uses a static permittivity of 12 to 28 by axis.", "Where V has a partly filled d or f shell, its levels are less sure, since its structures and spins come from semilocal functionals, and a hybrid too can misplace such a shell.", "Only the nearest neighbours are listed, so longer bonds may be left out.", "In such a compound of Pb, HSE06's gap may be too wide as well as too narrow, and the levels' depths err with it.", "The remaining notes are on the crystal's structure and ground state.", "The gap in r²SCAN is typically 20 to 30% too narrow, by our tests.", "With spin–orbit coupling a gap in r²SCAN is usually too narrow, so it needn't be nearer the real one than the gap without."], "caution": "Some of these results are doubtful; see the notes after them.", "structure": {"cell": {"a": 5.314, "b": 10.552, "c": 5.543, "beta": 93.17}, "sites": [["Pb", "2a", 0.0058, 0, 0.019], ["Pb", "2a", 0.0146, 0.7332, 0.4953], ["Pb", "2a", 0.476, 0.2487, 0.0526], ["Ge", "2a", 0.4758, 0.0082, 0.5536], ["O", "2a", 0.1248, 0.6936, 0.8933], ["O", "2a", 0.2, 0.5434, 0.4029], ["O", "2a", 0.3332, 0.0691, 0.8109], ["O", "2a", 0.3296, 0.0904, 0.3058], ["O", "2a", 0.4265, 0.8446, 0.5323]], "relaxed_in": "r²SCAN", "starting_structure": "a measured one from the Crystallography Open Database"}, "values": {"host_band_gap_eV": 3.31, "stable_charges": [1, 0, -1], "further_charges_may_be_stable": true, "transition_levels": [{"charges": "+1/0", "above_valence_band_eV": 2.47, "below_conduction_band_eV": 0.83}, {"charges": "0/-1", "above_valence_band_eV": 2.95, "below_conduction_band_eV": 0.36}]}, "ground_state": {"method": "r²SCAN", "program": "our DFT code", "energy_above_hull_meV_per_atom": 0, "magnetic_order": "none"}, "notes_on_the_results": {"notes": ["VASP then ran HSE06 on four of the defect's structures and on the perfect cell, with the atoms held. Those are the states that were stable in r²SCAN or might become so, with any other spin that lay lowest in PBEsol but that neither of the two could hold, and the hybrid hasn't tested any other charge. The valence-band top is the perfect cell's highest level, moved by r²SCAN's step from its k-point to the true top, and the gap of 3.3 eV is HSE06's by our DFT code. These values leave out spin–orbit coupling, which narrows the ground state's gap by 0.17 eV.", "As the Fermi level rises through the gap, the defect's charge goes from +1 to 0, then −1. (+1/0) lies 2.47 eV above the valence-band top and 0.83 eV below the conduction-band bottom. (0/−1) lies 2.95 eV above the valence-band top and 0.36 eV below the conduction-band bottom.", "Counting from the valence-band top, the study from r²SCAN's energies, in the same gap, has (+1/0) at 2.39 eV. That study's energy at a charge of 0 isn't plain r²SCAN's, whose self-interaction tends to spread a carrier. The trapped electron's energy is taken from its orbital, as calculated in the same structure without that carrier.", "At a charge of +1, it has 4 O at 1.70 to 1.74 Å, where Ge had 4 O at 1.76 Å. At a charge of 0, with one unpaired electron and 95% of the atoms' spin on one V, it has 4 O at 1.76 to 1.80 Å, where Ge had 4 O at 1.76 Å. At a charge of −1, with two unpaired electrons and 96% of the atoms' spin on one V, it has 4 O at 1.85 to 1.89 Å, where Ge had 4 O at 1.76 Å.", "With self-interaction taken out, the study in r²SCAN traps an electron 0.92 eV from the conduction-band bottom, at a charge of 0. Methods can differ by half an eV or more on such a carrier, even on one structure.", "No starting structure put a second electron into the first one's distortion, so a state with two may lie lower than any here, which would deepen its level or add one.", "The remaining notes are on the crystal's structure and ground state.", "Learned potentials relaxed some other structures of this formula and put them higher, and DFT didn't calculate them, so one may still be lower."]}, "run_times": {"this_property": ["Our DFT code, r²SCAN single point (18 atoms, 36 k-points): 20 s on 4 vCPUs (Intel Xeon 6975P-C).", "Our DFT code, HSE06 single point with band energies (18 atoms, 45 k-points, bands at 2 k-points): 2.7 min on 16 vCPUs (AMD EPYC).", "Our DFT code, r²SCAN single point with band energies (18 atoms, 64 k-points, bands at 4 k-points): 16 s on 4 vCPUs (AMD EPYC).", "Our DFT code, r²SCAN DFPT Γ-point phonons, permittivity and Born charges with their ground state (18 atoms, 48 k-points, further k-points of its own for the field's response): 83 s on 16 vCPUs (AMD EPYC).", "pydefect, finite-size charge corrections, 22 runs: 2 to 5 s each on 4 vCPUs, summing to 62 s.", "Its runs, timed or not, include those on the perfect crystal, and the semilocal search for the defect's structures."]}}